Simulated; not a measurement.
{"material": "amorphous Er₀.₅Mg₀.₅O₀.₉₁N₀.₂₃ on monolayer WSe₂", "family": "amorphous insulators on monolayer channels", "design": {"channel": "WSe2", "host": "Er", "guest": "Mg", "share": 0.5, "nitrogen": 0.2}, "what": "one periodic stack of amorphous Er₀.₅Mg₀.₅O₀.₉₁N₀.₂₃ and monolayer WSe₂, with two interfaces", "formula": "Er31Mg31W12H8N15O59Se24", "method": "A stack is periodic, with one perfect trigonal prismatic sheet of 12 formula units between the two faces of a film of the insulator. The film was melted and quenched alone by the learned potential PET-MAD, with every mass set to 25 u, and four hydrogens on each face, which extra anions balance (two H₂O in an oxide). Restraints kept it within 21 Å, the anions apart, and each hydrogen on an anion near its face. That potential, with D3's dispersion, laid the sheet on the film and set the stack's height. Then r²SCAN+rVV10 relaxed its atoms for up to about eight steps at Γ, and r²SCAN at one other k-point lined up the sheet and the film's middle by the potentials at their atoms. The insulator's edges are medians over 6 cells of the glass alone, which PET-MAD quenched and r²SCAN relaxed. They are from PBE0 with 1/ε∞ of exact exchange, in one snapshot of PET-MAD's zero-point and 300 K vibrations. The sheet is cut from the 2H crystal, as r²SCAN+rVV10 relaxes that. Its edges are the free sheet's in HSE06, each moved as spin–orbit coupling moves r²SCAN's. The code is our DFT code, but for the crystal, the spin–orbit shifts and the glass's ε∞, which are VASP's.", "check_against_measurements": {"summary": "This method failed its check, against 20 barriers for holes by photoemission on MoS₂ and WS₂ of one or more layers. A change of insulator was 1.31 eV off (root mean square), where 0.5 was allowed and predicting no change gives 1.28. The values were 1.0 eV off, and the worst, one each of TiO₂ and ZnO, 2.5 eV. Three changes of channel on silica were 0.95 eV off, against 0.57. Six conduction edges by internal photoemission were from 0.4 eV too low to 1.4 eV too high. These figures are from before hydrogen was tethered to the anions in the melt. The channel's gap, which the barrier for electrons subtracts, is unchecked, as are the density, the permittivity and the bonds.", "properties": {}}, "known_limit": "Where our DFT code holds a lanthanide's 4f shell in the core, it uses pslibrary's PAW files with an added f projector. That projector was set by agreement with VASP, so a repeat in VASP isn't wholly independent.", "caveats": ["The barriers rest on the dipoles of the film's faces, which the potential and the assumed amount of hydrogen set, and the standard errors leave that out. The potential feels no long-range field, and nothing keeps a film unpolarised. So a stack's barriers are for the film's middle, between faces whose own can differ by 2 eV. An insulator that is grown on a sheet may meet it quite differently, and its screening of the sheet's gap isn't included.", "A stack has a gap if r²SCAN gives it over 0.3 eV at its one k-point. The others are averaged in, and the mean is unsound if they are the majority.", "The learned potential treated Er as Y. DFT has Er with its 4f shell in the core, so the edges leave out any 4f levels.", "By our own rule, a cell is partly crystallised if its cations' strongest Bragg peak is over half a perfect crystal's. Glassy ones have 0.15 to 0.4 of it, and some lie between.", "The hybrid's gaps of these glasses can miss those of real films by about 2 eV either way. Silica's is 9.9 eV against a measured 8.9 (Afanas'ev and Stesmans, 2000).", "The quick quench leaves defects in some films, such as molecules of water, or silicon with under four anions."], "this_stack": {"electron_barrier_ev": 1.871, "hole_barrier_ev": 0.23, "r2scan_gap_at_one_k_point_ev": 0.834}, "mean_of_all_stacks": {"electron_barrier_ev": 2.204, "hole_barrier_ev": -0.1, "percent_with_a_gap": 87.5}, "partly_crystallised": false, "strongest_bragg_peak_of_the_cations": 0.209, "closest_pair_across_without_hydrogen": {"atoms": "Se–O", "angstrom": 2.95}, "hydrogens_on_no_anion": 0, "oxygens_with_two_or_more_hydrogens": 0, "quench_ps": 15.3, "structure_from_learned_potential": {"lattice_angstrom": [[11.424, 0.0, 0.0], [-5.712, 9.894, 0.0], [0.0, 0.0, 25.603]], "sites_fractional": [["W", 0.1525, 0.6452, 0.0529], ["Se", 0.8176, 0.3103, 0.99], ["Se", 0.818, 0.3093, 0.1181], ["W", 0.3188, 0.9769, 0.0539], ["Se", 0.9854, 0.643, 0.9876], ["Se", 0.9873, 0.6443, 0.1189], ["W", 0.1515, 0.1427, 0.0541], ["Se", 0.8201, 0.8095, 0.9882], ["Se", 0.8205, 0.8107, 0.1166], ["W", 0.3193, 0.4763, 0.0535], ["Se", 0.9871, 0.1442, 0.9881], ["Se", 0.9845, 0.1429, 0.1185], ["W", 0.485, 0.8104, 0.053], ["Se", 0.1518, 0.4769, 0.9888], ["Se", 0.1534, 0.478, 0.1173], ["W", 0.4864, 0.311, 0.0545], ["Se", 0.1538, 0.9778, 0.9887], ["Se", 0.1518, 0.9763, 0.1189], ["W", 0.6527, 0.643, 0.0535], ["Se", 0.3184, 0.3081, 0.99], ["Se", 0.3184, 0.3105, 0.1193], ["W", 0.8207, 0.9778, 0.0521], ["Se", 0.485, 0.642, 0.9895], ["Se", 0.4861, 0.6445, 0.1183], ["W", 0.6511, 0.1425, 0.0534], ["Se", 0.3193, 0.812, 0.988], ["Se", 0.3189, 0.8098, 0.1183], ["W", 0.82, 0.4788, 0.0541], ["Se", 0.4852, 0.1444, 0.9888], ["Se", 0.4859, 0.1434, 0.1188], ["W", 0.9879, 0.8101, 0.0531], ["Se", 0.6529, 0.4763, 0.9893], ["Se", 0.6534, 0.4788, 0.1192], ["W", 0.9855, 0.3093, 0.0534], ["Se", 0.6518, 0.9768, 0.9877], ["Se", 0.6549, 0.9763, 0.1167], ["Er", 0.0879, 0.6768, 0.4965], ["Mg", 0.3891, 0.1649, 0.6887], ["Er", 0.9668, 0.3478, 0.3181], ["O", 0.0321, 0.4334, 0.4863], ["Er", 0.6052, 0.2037, 0.2442], ["Mg", 0.1146, 0.6328, 0.3767], ["Mg", 0.2598, 0.8087, 0.7144], ["Mg", 0.5141, 0.4946, 0.2605], ["N", 0.6994, 0.3423, 0.5157], ["O", 0.7225, 0.2786, 0.6416], ["O", 0.4251, 0.9251, 0.8343], ["N", 0.6134, 0.3966, 0.2626], ["Mg", 0.4167, 0.4625, 0.5618], ["Er", 0.4371, 0.6352, 0.7323], ["Mg", 0.8269, 0.7824, 0.6393], ["O", 0.391, 0.4136, 0.4901], ["O", 0.5573, 0.4403, 0.5946], ["O", 0.8627, 0.2878, 0.8687], ["O", 0.0565, 0.8558, 0.4964], ["Mg", 0.0767, 0.841, 0.3258], ["Mg", 0.8861, 0.4614, 0.6549], ["Er", 0.6509, 0.0725, 0.3537], ["O", 0.2843, 0.6863, 0.7599], ["N", 0.0159, 0.4222, 0.2307], ["N", 0.8975, 0.9624, 0.8013], ["O", 0.9408, 0.5793, 0.5597], ["O", 0.3853, 0.7806, 0.6584], ["O", 0.2738, 0.1198, 0.822], ["O", 0.6162, 0.731, 0.8771], ["N", 0.871, 0.4453, 0.7426], ["O", 0.8258, 0.6056, 0.6499], ["Er", 0.9583, 0.9621, 0.5456], ["Er", 0.6522, 0.7957, 0.4883], ["N", 0.3707, 0.6069, 0.5641], ["N", 0.4417, 0.0364, 0.7268], ["Er", 0.7626, 0.9202, 0.7234], ["O", 0.742, 0.9519, 0.3307], ["O", 0.7245, 0.6375, 0.468], ["O", 0.2187, 0.7768, 0.5681], ["Mg", 0.8975, 0.3847, 0.5443], ["Mg", 0.0441, 0.7193, 0.6122], ["O", 0.9207, 0.0344, 0.6268], ["O", 0.387, 0.4093, 0.3205], ["O", 0.2621, 0.6541, 0.2722], ["O", 0.2808, 0.7075, 0.4626], ["Er", 0.2069, 0.2421, 0.3604], ["Er", 0.7442, 0.5683, 0.547], ["O", 0.1393, 0.3019, 0.8718], ["O", 0.5851, 0.8109, 0.7843], ["O", 0.2091, 0.1439, 0.7049], ["O", 0.6108, 0.2871, 0.8073], ["Mg", 0.6687, 0.7618, 0.3507], ["Er", 0.3381, 0.8714, 0.2832], ["Er", 0.2462, 0.4924, 0.462], ["Mg", 0.4977, 0.813, 0.8586], ["Mg", 0.5888, 0.2842, 0.5929], ["O", 0.762, 0.23, 0.2924], ["O", 0.6603, 0.9863, 0.6542], ["O", 0.7637, 0.605, 0.8007], ["Mg", 0.4288, 0.0969, 0.8108], ["Er", 0.827, 0.4487, 0.8273], ["O", 0.5441, 0.3504, 0.7067], ["O", 0.0544, 0.8915, 0.6082], ["Mg", 0.2839, 0.2181, 0.4794], ["Er", 0.8376, 0.1654, 0.618], ["O", 0.1198, 0.8081, 0.7704], ["O", 0.4288, 0.1049, 0.6137], ["Mg", 0.754, 0.773, 0.8225], ["O", 0.5542, 0.9004, 0.5359], ["O", 0.1282, 0.8079, 0.2584], ["O", 0.5684, 0.6778, 0.2826], ["O", 0.0606, 0.5517, 0.8315], ["N", 0.5133, 0.6716, 0.4128], ["O", 0.2492, 0.4788, 0.6881], ["O", 0.1286, 0.0259, 0.3492], ["O", 0.807, 0.9352, 0.23], ["Mg", 0.5584, 0.4234, 0.7808], ["Er", 0.9353, 0.1917, 0.4594], ["O", 0.4642, 0.4121, 0.88], ["Mg", 0.2373, 0.326, 0.7292], ["N", 0.743, 0.7714, 0.5645], ["O", 0.827, 0.1719, 0.5333], ["Er", 0.5824, 0.0993, 0.5028], ["O", 0.9382, 0.8717, 0.7051], ["Mg", 0.4434, 0.5588, 0.8529], ["Mg", 0.0842, 0.6191, 0.2519], ["Er", 0.8005, 0.4087, 0.4338], ["O", 0.4727, 0.1103, 0.3214], ["Er", 0.1005, 0.991, 0.7753], ["O", 0.3739, 0.0857, 0.4907], ["N", 0.5258, 0.9716, 0.2319], ["Er", 0.3525, 0.037, 0.4027], ["N", 0.6351, 0.7069, 0.6822], ["Er", 0.6703, 0.2436, 0.7277], ["O", 0.0331, 0.2028, 0.315], ["Mg", 0.5071, 0.3038, 0.3341], ["Er", 0.9181, 0.6717, 0.7329], ["O", 0.3306, 0.6405, 0.869], ["Er", 0.0907, 0.4923, 0.7471], ["Mg", 0.5346, 0.9528, 0.7696], ["N", 0.6696, 0.4321, 0.3792], ["Mg", 0.299, 0.2917, 0.8401], ["Mg", 0.6231, 0.8713, 0.262], ["Er", 0.3708, 0.605, 0.3265], ["Mg", 0.3662, 0.7652, 0.5321], ["Mg", 0.1494, 0.4843, 0.8771], ["Mg", 0.4353, 0.8106, 0.4115], ["O", 0.4727, 0.8365, 0.3356], ["Mg", 0.486, 0.9855, 0.6543], ["O", 0.8594, 0.9548, 0.4652], ["Er", 0.7885, 0.5523, 0.3131], ["O", 0.1803, 0.4974, 0.3771], ["O", 0.9686, 0.6233, 0.4257], ["Er", 0.5662, 0.782, 0.6124], ["Mg", 0.235, 0.7417, 0.8238], ["Er", 0.213, 0.5753, 0.623], ["O", 0.9916, 0.3923, 0.6145], ["O", 0.1713, 0.1304, 0.5429], ["O", 0.979, 0.5517, 0.32], ["O", 0.145, 0.2609, 0.4413], ["N", 0.3923, 0.4513, 0.7833], ["O", 0.0663, 0.292, 0.7623], ["Mg", 0.6193, 0.5177, 0.6651], ["O", 0.837, 0.2459, 0.3999], ["Mg", 0.0655, 0.0249, 0.6587], ["Er", 0.2513, 0.9957, 0.5588], ["Er", 0.9123, 0.1605, 0.8139], ["Er", 0.9131, 0.789, 0.4282], ["O", 0.0857, 0.6477, 0.6759], ["O", 0.2202, 0.8311, 0.3681], ["N", 0.8648, 0.7743, 0.3425], ["Er", 0.5366, 0.4835, 0.425], ["O", 0.7353, 0.0952, 0.76], ["N", 0.5317, 0.0132, 0.4269], ["O", 0.3798, 0.2449, 0.4042], ["Er", 0.9312, 0.9872, 0.3016], ["H", 0.8211, 0.9067, 0.1965], ["H", 0.9345, 0.3577, 0.209], ["H", 0.094, 0.4147, 0.2154], ["H", 0.509, 0.9437, 0.1936], ["H", 0.6352, 0.7179, 0.9127], ["H", 0.1164, 0.2575, 0.9054], ["H", 0.4954, 0.3958, 0.9124], ["H", 0.8179, 0.2557, 0.9019]]}, "structure_after_r2scan": {"lattice_angstrom": [[11.424, 0.0, 0.0], [-5.712, 9.894, 0.0], [0.0, 0.0, 25.603]], "sites_fractional": [["W", 0.1399, 0.6128, 0.0568], ["Se", 0.8049, 0.2782, 0.9929], ["Se", 0.8054, 0.2779, 0.1225], ["W", 0.3059, 0.946, 0.0578], ["Se", 0.9728, 0.6117, 0.9915], ["Se", 0.974, 0.6124, 0.1228], ["W", 0.1383, 0.1104, 0.0576], ["Se", 0.8072, 0.7784, 0.9918], ["Se", 0.8065, 0.7781, 0.1211], ["W", 0.3066, 0.4447, 0.0562], ["Se", 0.9736, 0.1123, 0.9914], ["Se", 0.972, 0.1118, 0.1226], ["W", 0.4731, 0.7791, 0.0568], ["Se", 0.1392, 0.446, 0.9913], ["Se", 0.1415, 0.4459, 0.1209], ["W", 0.4735, 0.2794, 0.0572], ["Se", 0.1404, 0.9456, 0.9919], ["Se", 0.1388, 0.9446, 0.1234], ["W", 0.639, 0.6106, 0.0568], ["Se", 0.3042, 0.2754, 0.9925], ["Se", 0.3059, 0.2788, 0.1226], ["W", 0.8065, 0.9462, 0.0564], ["Se", 0.4726, 0.6118, 0.9919], ["Se", 0.4725, 0.6113, 0.1222], ["W", 0.6381, 0.1106, 0.0574], ["Se", 0.3067, 0.7807, 0.9919], ["Se", 0.3062, 0.7784, 0.1227], ["W", 0.8063, 0.4464, 0.0575], ["Se", 0.4722, 0.1118, 0.9921], ["Se", 0.4736, 0.1139, 0.1231], ["W", 0.9747, 0.7786, 0.057], ["Se", 0.6404, 0.445, 0.9917], ["Se", 0.6396, 0.4458, 0.1229], ["W", 0.9732, 0.2783, 0.0569], ["Se", 0.6389, 0.9457, 0.9912], ["Se", 0.6411, 0.9449, 0.1219], ["Er", 0.0916, 0.6847, 0.4966], ["Mg", 0.3916, 0.1712, 0.686], ["Er", 0.9674, 0.3569, 0.3217], ["O", 0.0341, 0.4364, 0.4848], ["Er", 0.6054, 0.2096, 0.2502], ["Mg", 0.1198, 0.6477, 0.378], ["Mg", 0.2682, 0.8198, 0.7114], ["Mg", 0.5192, 0.5065, 0.2649], ["N", 0.7025, 0.3494, 0.5145], ["O", 0.7242, 0.2814, 0.6396], ["O", 0.4259, 0.9311, 0.8319], ["N", 0.6194, 0.4084, 0.2643], ["Mg", 0.4196, 0.4701, 0.5589], ["Er", 0.44, 0.6434, 0.7311], ["Mg", 0.8303, 0.7911, 0.6378], ["O", 0.3876, 0.4229, 0.4868], ["O", 0.563, 0.4503, 0.5913], ["O", 0.8645, 0.3002, 0.8641], ["O", 0.058, 0.8589, 0.4959], ["Mg", 0.0828, 0.8585, 0.324], ["Mg", 0.8881, 0.4667, 0.6527], ["Er", 0.6577, 0.082, 0.3545], ["O", 0.2891, 0.6965, 0.7587], ["N", 0.022, 0.4315, 0.233], ["N", 0.9006, 0.9754, 0.7992], ["O", 0.9442, 0.5864, 0.558], ["O", 0.3912, 0.7898, 0.6572], ["O", 0.2724, 0.1238, 0.8185], ["O", 0.6171, 0.734, 0.8747], ["N", 0.8739, 0.4528, 0.7385], ["O", 0.831, 0.6153, 0.6481], ["Er", 0.9659, 0.9699, 0.5442], ["Er", 0.6621, 0.8067, 0.4896], ["N", 0.3777, 0.6164, 0.5664], ["N", 0.448, 0.0461, 0.7243], ["Er", 0.7628, 0.9275, 0.7211], ["O", 0.7459, 0.9633, 0.3308], ["O", 0.7243, 0.6451, 0.4693], ["O", 0.2217, 0.7832, 0.5668], ["Mg", 0.9019, 0.3919, 0.5432], ["Mg", 0.0482, 0.7274, 0.6106], ["O", 0.9336, 0.0514, 0.6214], ["O", 0.3922, 0.4243, 0.3245], ["O", 0.2739, 0.6692, 0.2737], ["O", 0.2821, 0.7123, 0.4618], ["Er", 0.2095, 0.2522, 0.3589], ["Er", 0.7495, 0.5766, 0.5462], ["O", 0.1303, 0.3001, 0.8676], ["O", 0.5884, 0.8195, 0.7813], ["O", 0.2116, 0.1526, 0.7042], ["O", 0.6139, 0.299, 0.8038], ["Mg", 0.6769, 0.7738, 0.3514], ["Er", 0.344, 0.8809, 0.2864], ["Er", 0.2406, 0.4956, 0.4587], ["Mg", 0.4914, 0.8102, 0.8534], ["Mg", 0.5916, 0.2913, 0.5904], ["O", 0.767, 0.2379, 0.2933], ["O", 0.6691, 0.9934, 0.6526], ["O", 0.771, 0.6151, 0.7961], ["Mg", 0.4287, 0.1035, 0.8062], ["Er", 0.8303, 0.4576, 0.8206], ["O", 0.5489, 0.3569, 0.702], ["O", 0.0615, 0.9013, 0.6066], ["Mg", 0.2827, 0.2264, 0.4762], ["Er", 0.8438, 0.1739, 0.6155], ["O", 0.1218, 0.8193, 0.7678], ["O", 0.4301, 0.1102, 0.6107], ["Mg", 0.7548, 0.7823, 0.8184], ["O", 0.5595, 0.9058, 0.5347], ["O", 0.1378, 0.8162, 0.2585], ["O", 0.5714, 0.69, 0.2838], ["O", 0.0614, 0.5606, 0.8265], ["N", 0.5237, 0.6852, 0.413], ["O", 0.2539, 0.4914, 0.688], ["O", 0.1338, 0.0458, 0.3389], ["O", 0.815, 0.938, 0.2302], ["Mg", 0.5644, 0.4335, 0.7737], ["Er", 0.936, 0.1995, 0.4588], ["O", 0.4294, 0.4036, 0.8921], ["Mg", 0.2405, 0.3362, 0.7281], ["N", 0.7489, 0.7802, 0.5645], ["O", 0.829, 0.1796, 0.5324], ["Er", 0.5879, 0.1054, 0.5036], ["O", 0.9406, 0.8816, 0.7034], ["Mg", 0.445, 0.5579, 0.8548], ["Mg", 0.0931, 0.6275, 0.2554], ["Er", 0.8016, 0.4147, 0.4344], ["O", 0.4841, 0.1217, 0.3234], ["Er", 0.0991, 0.9988, 0.772], ["O", 0.3796, 0.0823, 0.4897], ["N", 0.5301, 0.9833, 0.2324], ["Er", 0.3662, 0.0468, 0.4041], ["N", 0.6365, 0.7144, 0.6814], ["Er", 0.6736, 0.2518, 0.7245], ["O", 0.0342, 0.2159, 0.3159], ["Mg", 0.5102, 0.3144, 0.3377], ["Er", 0.9248, 0.6823, 0.7294], ["O", 0.3307, 0.6381, 0.8696], ["Er", 0.0952, 0.5055, 0.7435], ["Mg", 0.54, 0.9632, 0.7675], ["N", 0.6751, 0.4459, 0.3809], ["Mg", 0.2957, 0.2941, 0.838], ["Mg", 0.6304, 0.8828, 0.2622], ["Er", 0.379, 0.6206, 0.3291], ["Mg", 0.3698, 0.7701, 0.5313], ["Mg", 0.1486, 0.4853, 0.8689], ["Mg", 0.4481, 0.8215, 0.4147], ["O", 0.4746, 0.8482, 0.3387], ["Mg", 0.4946, 0.9955, 0.6518], ["O", 0.865, 0.9624, 0.4662], ["Er", 0.7953, 0.5635, 0.316], ["O", 0.1858, 0.5106, 0.3768], ["O", 0.9683, 0.6283, 0.4276], ["Er", 0.5701, 0.7891, 0.6112], ["Mg", 0.2294, 0.7554, 0.819], ["Er", 0.2198, 0.5865, 0.6228], ["O", 0.997, 0.4001, 0.614], ["O", 0.1774, 0.1347, 0.5394], ["O", 0.9817, 0.5596, 0.322], ["O", 0.1422, 0.2672, 0.4382], ["N", 0.3998, 0.4601, 0.7829], ["O", 0.072, 0.3092, 0.7618], ["Mg", 0.6231, 0.5274, 0.6619], ["O", 0.8423, 0.2573, 0.3995], ["Mg", 0.0704, 0.035, 0.6564], ["Er", 0.2548, 0.0008, 0.5564], ["Er", 0.9145, 0.1728, 0.8095], ["Er", 0.9115, 0.7886, 0.4298], ["O", 0.0908, 0.6574, 0.675], ["O", 0.2233, 0.8481, 0.3682], ["N", 0.8718, 0.7856, 0.3436], ["Er", 0.5409, 0.4986, 0.426], ["O", 0.7393, 0.1061, 0.7573], ["N", 0.5457, 0.0273, 0.4277], ["O", 0.3777, 0.2459, 0.4034], ["Er", 0.9355, 0.0023, 0.3026], ["H", 0.8192, 0.8767, 0.2056], ["H", 0.9366, 0.3588, 0.2156], ["H", 0.0975, 0.4169, 0.2198], ["H", 0.4874, 0.9312, 0.1987], ["H", 0.6406, 0.728, 0.9104], ["H", 0.1138, 0.2605, 0.9021], ["H", 0.4963, 0.3841, 0.9052], ["H", 0.8062, 0.2566, 0.8936]]}, "definitions": "The barrier for holes is the channel's valence edge less the insulator's, and that for electrons is the insulator's conduction edge less the channel's. By our own rule, the glass's valence edge passes over one filled level for every 20 anions, which in oxides usually puts it 0.2 to 0.7 eV under the highest, and with nitrogen can put it further. Its conduction edge passes over up to as many empty levels that are spread over fewer than ten atoms.", "run_times": ["r²SCAN and HSE06 on the channel in our DFT code, 2 runs (3 to 12 atoms): 24 to 45 s each on 16 vCPUs (AMD EPYC, Intel Xeon).", "melt, quench and vibrations of the glass with PET-MAD, 6 runs (111 atoms): 1,550 to 1,617 s each on 4 vCPUs (AMD EPYC).", "r²SCAN relaxation of the glass in our DFT code, 6 runs (111 atoms): 179 to 303 s each on 16 vCPUs (AMD EPYC, Intel Xeon).", "levels of the glass in our DFT code, once with HSE06 and twice with dielectric-dependent PBE0, 6 runs (111 atoms): 250 to 359 s each on 16 vCPUs (AMD EPYC).", "melt and quench of the film with PET-MAD, 16 runs (144 atoms): 1,059 to 2,500 s each on 4 vCPUs (AMD EPYC, Intel Xeon).", "relaxation of the sheet on the film with PET-MAD and D3, 16 runs (180 atoms): 201 to 595 s each on 4 vCPUs (AMD EPYC, Intel Xeon).", "r²SCAN+rVV10 relaxation of the stack in our DFT code, 16 runs (180 atoms): 109 to 325 s each on 16 vCPUs (AMD EPYC, Intel Xeon)."]}